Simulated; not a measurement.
{"series": "Monolayers with Ba on the site of a cation", "what_changes": "the host", "about": "These values are gathered from the members' own records, and the series may have further members that aren't given here. A pair of members is compared in the methods that have both. The methods disagree on it if two put it in opposite orders, each by more than any stated margin, and it's otherwise too close to tell if one is within that margin. Signs are counted likewise. A percentage is null where the mean size is within the margin. Agreement between methods doesn't show that they're right.", "quantities": [{"quantity": "the neutral defect's formation energy, with every element from its own phase, in eV", "methods_and_checks": ["Plane-wave DFT, of single defects or pairs in free-standing monolayers, in cells of 72 to 252 sites at Γ, with no spin–orbit coupling. Each charge's lowest shape and spin was searched for, and charged cells are corrected to a lone defect. HSE06, r²SCAN+rVV10 and rev-vdW-DF2 are relaxed on their own lattices. The screened hybrid, whose exact exchange follows the sheet's screening, is a single point on HSE06's structure. X_Y is X on a site of Y, v a vacancy, ad an adatom and i an interstitial. The levels missed their lab check, by about 15% of the gap against 12 that were measured on substrates, and ordered those no better than chance. HSE06's type of doping was right in 24 of 26 cases. No formation energy was checked against a measurement."], "members": [{"member": "Ba_Mo in MoS₂", "note": "At the charge 0 the same atoms were 1.9 eV lower as another defect, in HSE06, which isn't counted.", "HSE06": 6.21, "r²SCAN+rVV10": 5.36, "rev-vdW-DF2": 5.34}, {"member": "Ba_W in WS₂", "note": "At the charge 0 the same atoms were 2.1 eV lower as another defect, in HSE06, which isn't counted.", "HSE06": 6.1, "r²SCAN+rVV10": 5.38, "rev-vdW-DF2": 5.29}, {"member": "Ba_W in WSe₂", "HSE06": 4.64, "r²SCAN+rVV10": 3.94, "rev-vdW-DF2": 3.9}, {"member": "Ba_Mo in MoSe₂", "HSE06": 4.87, "r²SCAN+rVV10": 4.1, "rev-vdW-DF2": 4.12}, {"member": "Ba_Mo in MoTe₂", "note": "At the charge 0, r²SCAN+rVV10 has another shape or spin than HSE06, and rev-vdW-DF2 starts from that.", "HSE06": 2.83, "r²SCAN+rVV10": 2.26, "rev-vdW-DF2": 2.41}, {"member": "Ba_B in h-BN", "note": "The defect bends or strains the whole cell, so its energies depend on the cell's size, and a substrate would change them.", "HSE06": 5.25, "r²SCAN+rVV10": 4.76, "rev-vdW-DF2": 4.64}], "agreement": {"margin": 0.1, "all methods": {"on_each_member's_sign": {"agree": 6, "disagree": 0}, "on_each_pair's_order": {"agree": 14, "disagree": 0, "too_close_to_tell": 1}}, "r²SCAN+rVV10 against HSE06": {"on_each_member's_sign": {"agree": 6, "disagree": 0}, "on_each_pair's_order": {"agree": 14, "disagree": 0, "too_close_to_tell": 1}, "mean_difference": -0.683, "mean_absolute_difference_as_percent_of_the_mean_size": 13.7, "mean_absolute_difference_in_changes_between_members_as_percent_of_their_mean_size": 11.2}, "rev-vdW-DF2 against HSE06": {"on_each_member's_sign": {"agree": 6, "disagree": 0}, "on_each_pair's_order": {"agree": 14, "disagree": 0, "too_close_to_tell": 1}, "mean_difference": -0.7, "mean_absolute_difference_as_percent_of_the_mean_size": 14.0, "mean_absolute_difference_in_changes_between_members_as_percent_of_their_mean_size": 13.2}}}, {"quantity": "the (+1/0) level, in eV above the middle of each method's own gap", "methods_and_checks": ["Plane-wave DFT, of single defects or pairs in free-standing monolayers, in cells of 72 to 252 sites at Γ, with no spin–orbit coupling. Each charge's lowest shape and spin was searched for, and charged cells are corrected to a lone defect. HSE06, r²SCAN+rVV10 and rev-vdW-DF2 are relaxed on their own lattices. The screened hybrid, whose exact exchange follows the sheet's screening, is a single point on HSE06's structure. X_Y is X on a site of Y, v a vacancy, ad an adatom and i an interstitial. The levels missed their lab check, by about 15% of the gap against 12 that were measured on substrates, and ordered those no better than chance. HSE06's type of doping was right in 24 of 26 cases. No formation energy was checked against a measurement."], "members": [{"member": "Ba_Mo in MoS₂", "note": "HSE06's gap is 2.22 eV. At the charge +1 the same atoms were 2.1 eV lower as another defect, in HSE06, which isn't counted. At the charge 0 the same atoms were 1.9 eV lower as another defect, in HSE06, which isn't counted.", "HSE06": -0.8, "screened hybrid": -0.77, "r²SCAN+rVV10": -0.79, "rev-vdW-DF2": -0.75}, {"member": "Ba_W in WS₂", "note": "HSE06's gap is 2.36 eV. At the charge +1 the same atoms were 2.3 eV lower as another defect, in HSE06, which isn't counted. At the charge 0 the same atoms were 2.1 eV lower as another defect, in HSE06, which isn't counted.", "HSE06": -0.87, "screened hybrid": -0.84, "r²SCAN+rVV10": -0.83, "rev-vdW-DF2": -0.82}, {"member": "Ba_W in WSe₂", "note": "HSE06's gap is 2.08 eV.", "HSE06": -0.86, "screened hybrid": -0.83, "r²SCAN+rVV10": -0.81, "rev-vdW-DF2": -0.78}, {"member": "Ba_Mo in MoSe₂", "note": "HSE06's gap is 1.98 eV.", "HSE06": -0.83, "screened hybrid": -0.79, "r²SCAN+rVV10": -0.77, "rev-vdW-DF2": -0.72}, {"member": "Ba_Mo in MoTe₂", "note": "HSE06's gap is 1.57 eV. At the charge +1, r²SCAN+rVV10 has another shape or spin than HSE06, and rev-vdW-DF2 starts from that. At the charge 0, r²SCAN+rVV10 has another shape or spin than HSE06, and rev-vdW-DF2 starts from that.", "HSE06": -0.83, "screened hybrid": -0.78, "r²SCAN+rVV10": -0.71, "rev-vdW-DF2": -0.58}, {"member": "Ba_B in h-BN", "note": "HSE06's gap is 5.67 eV.", "HSE06": -2.25, "screened hybrid": -2.06, "r²SCAN+rVV10": -2.44, "rev-vdW-DF2": -2.29}], "agreement": {"margin": 0.1, "all methods": {"on_each_member's_sign": {"agree": 6, "disagree": 0}, "on_each_pair's_order": {"agree": 5, "disagree": 0, "too_close_to_tell": 10}}, "screened hybrid against HSE06": {"on_each_member's_sign": {"agree": 6, "disagree": 0}, "on_each_pair's_order": {"agree": 5, "disagree": 0, "too_close_to_tell": 10}, "mean_difference": 0.0617, "mean_absolute_difference_as_percent_of_the_mean_size": 5.7, "mean_absolute_difference_in_changes_between_members_as_percent_of_their_mean_size": 11.8}, "r²SCAN+rVV10 against HSE06": {"on_each_member's_sign": {"agree": 6, "disagree": 0}, "on_each_pair's_order": {"agree": 5, "disagree": 0, "too_close_to_tell": 10}, "mean_difference": 0.015, "mean_absolute_difference_as_percent_of_the_mean_size": 7.3, "mean_absolute_difference_in_changes_between_members_as_percent_of_their_mean_size": 23.1}, "rev-vdW-DF2 against HSE06": {"on_each_member's_sign": {"agree": 6, "disagree": 0}, "on_each_pair's_order": {"agree": 5, "disagree": 0, "too_close_to_tell": 10}, "mean_difference": 0.0833, "mean_absolute_difference_as_percent_of_the_mean_size": 9.0, "mean_absolute_difference_in_changes_between_members_as_percent_of_their_mean_size": 22.4}}}, {"quantity": "the (0/-1) level, in eV above the middle of each method's own gap", "methods_and_checks": ["Plane-wave DFT, of single defects or pairs in free-standing monolayers, in cells of 72 to 252 sites at Γ, with no spin–orbit coupling. Each charge's lowest shape and spin was searched for, and charged cells are corrected to a lone defect. HSE06, r²SCAN+rVV10 and rev-vdW-DF2 are relaxed on their own lattices. The screened hybrid, whose exact exchange follows the sheet's screening, is a single point on HSE06's structure. X_Y is X on a site of Y, v a vacancy, ad an adatom and i an interstitial. The levels missed their lab check, by about 15% of the gap against 12 that were measured on substrates, and ordered those no better than chance. HSE06's type of doping was right in 24 of 26 cases. No formation energy was checked against a measurement."], "members": [{"member": "Ba_Mo in MoS₂", "note": "HSE06's gap is 2.22 eV. At the charge 0 the same atoms were 1.9 eV lower as another defect, in HSE06, which isn't counted.", "HSE06": 0.13, "screened hybrid": 0.17, "r²SCAN+rVV10": 0.17, "rev-vdW-DF2": 0.15}, {"member": "Ba_W in WS₂", "note": "HSE06's gap is 2.36 eV. At the charge 0 the same atoms were 2.1 eV lower as another defect, in HSE06, which isn't counted.", "HSE06": 0.12, "screened hybrid": 0.15, "r²SCAN+rVV10": 0.16, "rev-vdW-DF2": 0.11}, {"member": "Ba_W in WSe₂", "note": "HSE06's gap is 2.08 eV. At the charge -1, r²SCAN+rVV10 has another shape or spin than HSE06, and rev-vdW-DF2 starts from that.", "HSE06": -0.1, "screened hybrid": -0.07, "r²SCAN+rVV10": -0.01, "rev-vdW-DF2": 0.02}, {"member": "Ba_Mo in MoSe₂", "note": "HSE06's gap is 1.98 eV.", "HSE06": -0.1, "screened hybrid": -0.05, "r²SCAN+rVV10": 0.01, "rev-vdW-DF2": 0.04}, {"member": "Ba_Mo in MoTe₂", "note": "HSE06's gap is 1.57 eV. At the charge 0, r²SCAN+rVV10 has another shape or spin than HSE06, and rev-vdW-DF2 starts from that.", "HSE06": -0.28, "screened hybrid": -0.25, "r²SCAN+rVV10": -0.2, "rev-vdW-DF2": -0.08}, {"member": "Ba_B in h-BN", "note": "HSE06's gap is 5.67 eV.", "HSE06": -0.14, "screened hybrid": 0.13, "r²SCAN+rVV10": -0.28, "rev-vdW-DF2": -0.14}], "agreement": {"margin": 0.1, "all methods": {"on_each_member's_sign": {"agree": 2, "disagree": 1, "too_close_to_tell": 3}, "on_each_pair's_order": {"agree": 5, "disagree": 2, "too_close_to_tell": 8}}, "screened hybrid against HSE06": {"on_each_member's_sign": {"agree": 3, "disagree": 1, "too_close_to_tell": 2}, "on_each_pair's_order": {"agree": 9, "disagree": 0, "too_close_to_tell": 6}, "mean_difference": 0.075, "mean_absolute_difference_as_percent_of_the_mean_size": 51.7, "mean_absolute_difference_in_changes_between_members_as_percent_of_their_mean_size": 44.9}, "r²SCAN+rVV10 against HSE06": {"on_each_member's_sign": {"agree": 4, "disagree": 0, "too_close_to_tell": 2}, "on_each_pair's_order": {"agree": 10, "disagree": 0, "too_close_to_tell": 5}, "mean_difference": 0.0367, "mean_absolute_difference_as_percent_of_the_mean_size": 57.5, "mean_absolute_difference_in_changes_between_members_as_percent_of_their_mean_size": 50.9}, "rev-vdW-DF2 against HSE06": {"on_each_member's_sign": {"agree": 3, "disagree": 0, "too_close_to_tell": 3}, "on_each_pair's_order": {"agree": 7, "disagree": 0, "too_close_to_tell": 8}, "mean_difference": 0.0783, "mean_absolute_difference_as_percent_of_the_mean_size": 56.3, "mean_absolute_difference_in_changes_between_members_as_percent_of_their_mean_size": 55.5}}}]}